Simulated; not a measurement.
{"formula": "CoO2", "space_group": "P-3m1", "property": "infrared spectrum", "method": {"name": "r²SCAN+U+rVV10 (U = 2.3 eV on Co), from the harmonic vibrations at Γ and the Born charges, with those charges from Berry phases, and with the electronic permittivity in HSE06", "program": "dft", "known_error": "In our tests of r²SCAN on 200 measured infrared and Raman lines of 41 crystals, half of the frequencies were within 1.6% and nine in ten within 7%, soft ones worst, but no intensity was compared with a measurement; none of those tests was on a magnet."}, "notes": ["By symmetry, the optical modes are A1g + Eg, seen in Raman spectra alone; and A2u + Eu, seen in infrared spectra alone.", "Only a few kinds of bond are examined in naming a mode's motion, so it may also stretch others.", "The magnetic order has less symmetry than the atoms, and the modes are averaged over its domains, so any splitting that it causes is left out.", "The lines are at their harmonic, transverse frequencies. Stability away from Γ wasn't calculated. Intensities are areas, averaged over directions and for a mole of the formula as it's written. A relative one has the largest as 100, and is null where symmetry forbids the line. Brackets give the direction of the field that is absorbed. Only the main shares of the kinetic energy are given.", "The remaining notes are on the crystal's structure and ground state.", "A real form can lie above another if it is made at high pressure or temperature. DFT can also misrank two forms, as r²SCAN puts rutile above anatase, and hcp Co above bcc.", "In our tests on oxides, the gap in r²SCAN with a U missed measured ones by 0.5 eV on average, and was about as often too wide as too narrow.", "r²SCAN+U+rVV10 can choose the wrong magnetic order, or give one to a crystal that really has none."], "caution": "Some of these results are doubtful; see the notes after them.", "values": {"infrared_active_lines": 2, "strongest_line_cm-1": 602, "its_intensity_km_per_mol": 2186, "total_intensity_km_per_mol": 2238, "highest_polar_longitudinal_frequency_cm-1": 732, "lines": [{"frequency_cm-1": 530, "symmetry": "Eg", "relative_intensity": null, "raman_active": true, "kinetic_energy": "O 100%"}, {"frequency_cm-1": 594, "symmetry": "A1g", "relative_intensity": null, "raman_active": true, "kinetic_energy": "O 100%"}, {"frequency_cm-1": 595, "symmetry": "A2u (∥ c)", "relative_intensity": 2, "raman_active": false, "kinetic_energy": "O 65%, Co 35%"}, {"frequency_cm-1": 602, "symmetry": "Eu (⊥ c)", "relative_intensity": 100, "raman_active": false, "kinetic_energy": "O 65%, Co 35%", "motion": "stretches Co–O"}]}, "structure": {"cell": {"a": 2.803, "c": 4.345}, "sites": [["Co", "1a", 0, 0, 0], ["O", "2d", "1/3", "2/3", 0.2145]], "relaxed_in": "r²SCAN+U+rVV10 (U = 2.3 eV on Co)", "starting_structure": "a calculated one from the Materials Project"}, "ground_state": {"method": "r²SCAN+U+rVV10", "program": "dft", "energy_above_hull_meV_per_atom": 201, "magnetic_order": "antiferromagnetic", "kind_of_order_is_decided_in_this_method": false}, "notes_on_the_results": {"notes": ["Those differ slightly, which adds to the error of any difference between the runs, and can by itself fail a check.", "The field's first k-mesh was too coarse, so HSE06's response is from a finer one. In our tests HSE06's electronic permittivity was 5% below the measured one in MnO, and 7 to 25% below PBEsol+U's in four oxides.", "The Born charges, as means over directions and each element's atoms, are 3.57 for Co and −1.78 for O. A line's dipole needn't follow from the mean Born charges, since their principal values run from 1.06 to 4.82 for Co and from −2.41 to −0.53 for O.", "The remaining notes are on the crystal's structure and ground state.", "Another structure of this formula, one from our own calculations in space group Pnnm, lies 86 meV per atom below the crystal.", "The magnetic order is undecided, since the states that were compared may fill their orbitals differently.", "In its magnetic order, a distortion strains the crystal by up to 0.9%, which is averaged out in the structure that is given."]}, "run_times": {"this_property": ["r²SCAN+U+rVV10 finite-difference Γ-point phonons with their ground state (6 atoms, 240 k-points, spin-polarised): 53 s on 16 vCPUs (AMD EPYC).", "r²SCAN+U+rVV10 single point with Berry-phase polarisation, 7 runs (6 atoms, 726 k-points, spin-polarised): 8 to 24 s each on 16 vCPUs (AMD EPYC), summing to 1.9 min.", "HSE06 single point (6 atoms, 64 k-points, spin-polarised): 87 s on 16 vCPUs (AMD EPYC).", "HSE06 DFPT permittivity and Born charges with their ground state (6 atoms, 64 k-points, spin-polarised): 6.9 min on 16 vCPUs (AMD EPYC).", "PBEsol+U single point, 5 runs (6 atoms, spin-polarised): from 4 s (96 k-points, light settings) to 12 s (648 k-points) on 4 vCPUs, summing to 36 s.", "PBEsol+U search for the lowest filling of the orbitals, 2 runs (6 atoms, 48 k-points, spin-polarised, light settings): 3 to 16 s each on 4 vCPUs.", "PBEsol+U single point with band energies (6 atoms, 648 k-points, bands at 518 k-points, spin-polarised): 9 s on 16 vCPUs (AMD EPYC).", "PBEsol+U single point with band energies, 2 runs (6 atoms, 648 k-points, spin-polarised): 12 s (bands at 30 k-points) and 12 s (bands at 15 k-points) on 4 vCPUs (Intel Xeon).", "HSE06 DFPT permittivity and Born charges with their ground state (6 atoms, 300 k-points, further k-points of its own for the field's response, spin-polarised): 93 s on 32 vCPUs (AMD EPYC).", "Together these used 3.9 vCPU-hours."]}}